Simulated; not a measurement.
{"fragment": "Ru(CH2C(CH)CH2)(CO)3", "formula": "RuC7H5O3", "covered_by": "O*, 20 in the cell, or 12.6 a nm²", "face": "Ru(0001)", "about": "Part of a network of reactions for the thermal atomic layer deposition of Ru on itself. The slab was cut from the crystal at rev-vdW-DF2's lattice (a = 2.711, c = 4.276 Å), and is 6.4 Å thick, with its lowest 50% of atoms held. In rev-vdW-DF2's tests of this slab with Cl, CO and an adatom, a finer k-mesh than the energies' moved an energy of adsorption by up to 0.01 eV (0.5%), a wider cell (where the site was the same) by 0.01 eV (0.6%), and more held layers by 0.07 eV (3.3%), where the percentages are of those energies' mean size.", "method": "Plane-wave PAW DFT in our DFT code. rev-vdW-DF2 made the structures and vibrations, from starts that learned potentials proposed, and r²SCAN+rVV10, optB88-vdW and RPBE are single points on those structures. optB88-vdW is close kin to rev-vdW-DF2, so their agreement shows little. RPBE has no dispersion, so it binds large fragments too weakly, to the slab and to each other. A star marks what is adsorbed. Energies are electronic, with no zero-point energy unless they say so. PET-MAD ran with D3 dispersion. The slab is Ru100, with its lowest 50 atoms held, in a cell of 1.59 nm² by 25 Å, with a dipole correction. Its k-mesh is 2×2 shifted for structures and 3×3 shifted for energies, which are extrapolated from a Gaussian smearing of 0.2 eV. Each energy had a search for lower electronic states. rev-vdW-DF2's also tested for a magnet, and the other methods have spin only where it found one. In a bond or a structure the slab's atoms are marked (s) and the layer's (l), and z is from the slab's highest atom under the layer alone. Atoms count as bonded within 1.22 times the sum of their covalent radii plus 0.1 Å, and hollows of different stacking aren't told apart. Wavenumbers are with the slab held still, so by the reduced mass the stretch of a bond to one of its atoms is too low, by up to about half where that atom is much the lighter. The layer is held still too, so the stretch of a heavy atom's bond to one of its light atoms can be several times too low. The layer's copies are spectators, and whatever the equation names is added to them. Every structure has that same count, which stay whole on the slab but are arranged anew, and its energy is taken against the layer alone, as its own search arranged it, which needn't be the lowest way. What is added can squeeze the spectators into the rest of a small cell, which can cost more than on a wide face at this coverage. Only a metal atom that is added, bare or in a complex, may bond to spectators, and not if one of its ligands is their like. Any other bond to one counts as another species, and so as another step. Whether such a layer would form, or last at a process's temperature, isn't tested here.", "the_layer_alone_in_rev-vdW-DF2": {"copies_by_their_bonds": {"O to 3 Ru": 20}}, "known_errors": ["Against 9 binding energies of H, O and small molecules on Ru, Rh and Ir, derived from measurements, the mean absolute error was 0.33 eV (29% of the mean size) in rev-vdW-DF2, 0.49 (43%) in r²SCAN+rVV10, 0.33 (29%) in optB88-vdW and 0.29 (25%) in RPBE. In rev-vdW-DF2, all of them were too strong. RPBE's error is mostly that of NH₃ and two alkanes, which it binds too weakly or not at all. In rev-vdW-DF2, 7 differences between them of over 0.2 eV (0.61 on average) were 25% off, and 100% had the right sign. So rev-vdW-DF2 missed our pass mark (0.2 eV and 25%, with differences under 50% off and 85% right in sign). Trends between faces are barely tested. No measured case had a halogen, a precursor or a large ligand, or was on Mo or a compound.", "In all 26 whole reactions that were checked against tabulated enthalpies (of metal halides, carbonyls and RuO₄), all four methods put the way from the gaseous precursor to the film too far uphill, by a mean 1.6 to 1.9 eV a molecule (47% to 57% of the mean size). Their spread doesn't show this error, and how it's shared among the steps is unknown.", "That check is of clean faces. Among spectators only two values were checked, water's binding among O on Ru and CO's barrier to burning among O on Rh (with 0.44 of a layer, against the measured 0.5), and the mean absolute error was 0.18 eV (20% of the mean size) in rev-vdW-DF2, 0.33 (37%) in r²SCAN+rVV10, 0.18 (21%) in optB88-vdW and 0.27 (30%) in RPBE. These are too few for a pass.", "A lower arrangement may exist. A fragment that is no step's reactant has seldom had such a start.", "Of 161 random states and tops on covered faces, a search twice as long from another seed found one lower by over 0.1 eV for 29 (18%), by 1.12 eV at most, and only a higher one for 25. It found one for 1 of the 2 that had none.", "In 14 random cases with no spin in the narrower cells, VASP's r²SCAN+rVV10 gave the saddles' heights over their two ends within 0.008 eV of this program's on average (1.0% of their mean size), and 0.04 eV at worst."], "search": "The learned potential PET-MAD relaxed 56 starts, and then 32 changes to the lowest. One more had DFT's state on the clean face, held while the spectators settled. Some were set aside, as it bonded to a spectator (4 starts); two spectators came within bonding distance (4 starts); it broke up (3 starts); a spectator rose out of contact with the slab (2 starts). Another learned potential relaxed the lowest again. DFT relaxed 5 of the proposed structures.", "reaction": "Ru(solid) + 7 CH4(g) + 3 H2O(g) → Ru(CH2C(CH)CH2)(CO)3* + 14.5 H2(g)", "its_energy_eV": {"covered": {"rev-vdW-DF2": 10.88, "r²SCAN+rVV10": 11.62, "optB88-vdW": 10.47, "RPBE": 14.01, "range": "3.54 eV, 30% of their mean size (1.15 eV without RPBE)", "signs": "agree"}, "clean": {"rev-vdW-DF2": 6.57, "r²SCAN+rVV10": 7.27, "optB88-vdW": 6.52, "RPBE": 9.63}}, "rise_from_the_clean_face_eV": {"rev-vdW-DF2": 4.3, "r²SCAN+rVV10": 4.35, "optB88-vdW": 3.95, "RPBE": 4.39, "range": "0.44 eV, 10% of their mean size (0.40 eV without RPBE)", "signs": "agree"}, "in_rev-vdW-DF2": {"bonded": "Ru to 3 Ru; C to 1 Ru; C to 2 Ru", "bonded_on_the_clean_face": "Ru to 3 Ru; C to 3 Ru (×2); C to 1 Ru (×2); C to 2 Ru; H to 1 Ru", "bonds_to_the_slab_Å": {"Ru1–Ru(s)": [2.7, 2.7, 2.73], "C2–Ru(s)": [2.08], "C5–Ru(s)": [2.24, 2.51]}, "own_bonds_Å": {"Ru1–C2": 2.21, "C2–C4": 1.46, "C4–C5": 1.47, "C4–C8": 1.36, "Ru1–C11": 1.92, "C11–O12": 1.15, "Ru1–C13": 1.94, "C13–O14": 1.15, "Ru1–C15": 1.92, "C15–O16": 1.15}, "bader_charge_e": 0.21, "bader_charges_e": {"Ru1": 0.69, "C2": -0.33, "C4": 0.01, "C5": -0.22, "C8": -0.02, "C11": 1.0, "O12": -1.07, "C13": 0.99, "O14": -1.07, "C15": 0.98, "O16": -1.08}, "work_function_eV": {"the_layer_alone": 6.58, "with_it": 5.72}, "wavenumbers_cm-1": "43 57 67 77 94 101 103 112 127 142 161 221 289 305 338 380 386 405 409 431 449 463 492 524 537 576 598 633 689 887 893 966 1001 1077 1109 1205 1296 1340 1406 1553 1997 2017 2060 2899 3036 3040 3053 3145", "to_the_nearest_spectators_Å": ["H3–O(l) 2.00", "H6–O(l) 2.12", "H7–O(l) 2.43"], "structure_Å": "Ru1 0.00 0.00 2.20; C2 2.03 0.85 1.99; H3 2.74 0.09 2.34; C4 2.36 2.16 2.54; C5 1.67 3.31 1.93; H6 0.58 3.21 2.06; H7 1.96 4.29 2.32; C8 3.32 2.29 3.49; H9 3.61 3.27 3.88; H10 3.84 1.42 3.89; C11 0.98 -1.16 3.38; O12 1.55 -1.86 4.08; C13 -1.60 -0.85 2.91; O14 -2.44 -1.31 3.54; C15 -0.41 1.42 3.42; O16 -0.70 2.24 4.17; Ru(s) 0.10 -1.44 -0.09; Ru(s) -1.18 0.78 -0.10; Ru(s) 1.42 0.79 0.00; Ru(s) 0.19 3.14 -0.09; Ru(s) 2.71 3.16 -0.05; O(l) 4.10 -0.71 1.12; O(l) -1.18 3.89 1.09; O(l) 2.78 6.25 1.15"}, "doubts": ["Some of these results are doubtful; see the notes after them."], "notes_on_the_results": {"doubts": ["Ru(CH2C(CH)CH2)(CO)3* on the clean face has a ligand that touches its Ru only by another atom than the usual C, which is 2.76 Å away."]}, "run_times": ["a search for a fragment's layers with the learned potential PET-MAD (137 atoms): 3,325 s on 16 vCPUs (AMD EPYC).", "anneals by molecular dynamics, and relaxations with a learned potential, and not DFT (120 atoms): 138 s on one shared H100.", "relaxations with a learned potential, and not DFT, 2 runs (120 to 136 atoms): 1 to 2 s each on one shared H100.", "rev-vdW-DF2 relaxation of a slab in our DFT code, 9 runs (120 to 136 atoms): 88 to 1,237 s each on 16 vCPUs (AMD EPYC, Intel Xeon).", "rev-vdW-DF2 single point on a slab in our DFT code, with a search for lower electronic states, 3 runs (120 atoms): 51 to 1,595 s each on 16 vCPUs (AMD EPYC, Intel Xeon).", "a search for a fragment's poses with the learned potential PET-MAD (116 atoms): 616 s on 16 vCPUs (AMD EPYC).", "a search for a fragment's poses among spectators with the learned potential PET-MAD (136 atoms): 435 s on 16 vCPUs (AMD EPYC).", "a search for spectators' places around a held fragment with the learned potential PET-MAD (136 atoms): 163 s on 16 vCPUs (AMD EPYC).", "r²SCAN+rVV10 single point on a slab in our DFT code, with a search for lower electronic states, 2 runs (120 to 136 atoms): 359 to 527 s each on 16 vCPUs (AMD EPYC, Intel Xeon).", "optB88-vdW single point on a slab in our DFT code, with a search for lower electronic states, 2 runs (120 to 136 atoms): 126 to 159 s each on 16 vCPUs (AMD EPYC).", "RPBE single point on a slab in our DFT code, with a search for lower electronic states, 2 runs (120 to 136 atoms): 77 to 326 s each on 16 vCPUs (AMD EPYC, Intel Xeon).", "a run of our DFT code that needed more memory (136 atoms): 4,978 s on 16 vCPUs (Intel Xeon).", "rev-vdW-DF2 single point on a slab in our DFT code, with a search for lower electronic states (136 atoms): 863 s on 32 vCPUs (Intel Xeon).", "rev-vdW-DF2 force constants of an adsorbate by finite differences in our DFT code, 3 runs (136 atoms): 1,153 to 2,694 s each on 16 vCPUs (AMD EPYC, Intel Xeon)."]}